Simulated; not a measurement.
{"formula": "FeCo3B4", "space_group": "Pm", "property": "Bader charges", "method": {"name": "r²SCAN, with Bader's analysis of the density", "program": "our DFT code", "known_error": "In our tests on over 100 crystals, our DFT code's and VASP's mean charges of an element differed by 0.01 e in the median, and by about 0.3 e at most, in perchlorates, where our DFT code's match a calculation with all the electrons."}, "notes": ["Sites are numbered by element in the order of the structure's list, and are given only where an element's atoms differ by 0.05 e or more.", "A Bader charge is not an oxidation state: in a salt it's usually smaller, and in an alloy it also counts how the atoms share the space.", "Our own script averages the atoms' charges, and gives any maximum of the density on a bond between two like atoms of a non-metal or metalloid to those atoms.", "Electrons between the atoms, as in an electride, count as an atom's unless the density has a maximum there.", "The remaining notes are on the crystal's structure and ground state.", "r²SCAN puts the magnetic metals Cr, Fe and Co too low in energy beside many of their compounds, so one that has been made can seem unstable, most of all where that element is among its competing phases.", "r²SCAN can give a metal moments that are too large, or that the real one lacks, and can choose the wrong order."], "caution": "The crystal's structure or ground state is in some doubt; see the notes after the results.", "values": {"mean_charges_e": {"Fe": 0.52, "Co": 0.24, "B": -0.31}, "charges_of_unlike_sites_e": {"B1": -0.32, "B2": -0.27, "B3": -0.32, "B4": -0.32}, "mean_basin_volumes_Å3": {"Fe": 8.6, "Co": 8.7, "B": 6.7}}, "structure": {"cell": {"a": 3.922, "b": 3.012, "c": 5.2, "beta": 90.88}, "sites": [["Fe", "1a", 0, 0, 0], ["Co", "1a", 0.2437, 0, 0.4973], ["Co", "1b", 0.4954, 0.5, 0.1452], ["Co", "1b", 0.7457, 0.5, 0.643], ["B", "1a", 0.4973, 0, 0.8539], ["B", "1a", 0.7426, 0, 0.3585], ["B", "1b", 0.2551, 0.5, 0.7826], ["B", "1b", 0.9916, 0.5, 0.292]], "relaxed_in": "r²SCAN", "starting_structure": "a calculated one from the Open Quantum Materials Database"}, "ground_state": {"method": "r²SCAN", "program": "our DFT code", "energy_above_hull_meV_per_atom": 26, "magnetic_order": "ferrimagnetic", "kind_of_order_is_decided_in_this_method": false}, "notes_on_the_results": {"notes": ["The remaining notes are on the crystal's structure and ground state.", "The magnetic order is undecided, since the lowest states are too close to rank with confidence."]}, "run_times": {"this_property": ["Our DFT code, r²SCAN single point with Bader charges (8 atoms, 1,440 k-points, spin-polarised): 69 s on 16 vCPUs (AMD EPYC)."]}}